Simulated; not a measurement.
{"formula": "BaEr2NiO5", "space_group": "Immm", "property": "dielectric response", "method": {"name": "r²SCAN+U (U = 2.4 eV on Ni) finite displacements for the vibrations and the Born charges, by forces and Berry phases, and HSE06 perturbation theory for the electronic permittivity, at 0 K, in its magnetic order and averaged over that order's domains", "program": "our DFT code", "known_error": "In our tests of this method on magnetic insulators in which HSE06 gave a value, most of them with a U, the electronic permittivity was typically 5% from the measured one (12 crystals, whose mean errors reached 10%), and the static one typically 7% (15, many measured at room temperature, whose mean errors reached 21%), but no tested crystal had 4f in the core."}, "notes": ["The indices and the reflectance, at normal incidence, hold well below the gap and above the vibrations, and the polarisability is by Clausius and Mossotti's relation. A single permittivity is a mean over directions, and the single index and the reflectance follow from the mean electronic permittivity. The principal indices are listed lowest first, and the birefringence is their spread.", "Tensors have x along a and y in the plane of a and b, and a Born tensor is that of the atom at its site's listed position, with a row for each direction of the field. An element's sites are numbered in the structure's order.", "The listed frequencies are harmonic, at Γ and transverse, with each degenerate set given once. Stability away from Γ wasn't calculated.", "The remaining notes are on the crystal's structure and ground state.", "Er is calculated as trivalent, with its 4f electrons held in the core, so their moment and levels are left out. Its PAW file is pslibrary's, regenerated with an added f projector that was set by agreement with VASP.", "In our tests on oxides of divalent Mn or Ni, the gap in r²SCAN with a U was mostly too narrow, by up to 1.8 eV.", "r²SCAN+U can choose the wrong magnetic order, or give one to a crystal that really has none."], "caution": "Some of these results are doubtful; see the notes after them.", "structure": {"cell": {"a": 3.748, "b": 5.708, "c": 11.239}, "sites": [["Ba", "2a", 0, 0, 0], ["Er", "4j", 0.5, 0, 0.297], ["Ni", "2c", 0.5, 0.5, 0], ["O", "2d", 0.5, 0, 0.5], ["O", "8l", 0, 0.2395, 0.3491]], "relaxed_in": "r²SCAN+U (U = 2.4 eV on Ni)", "starting_structure": "a measured one from the Crystallography Open Database"}, "values": {"static_permittivity": 20.5, "electronic_permittivity": 4.12, "ionic_permittivity": 16.3, "refractive_index": 2.03, "principal_refractive_indices": [2.018, 2.021, 2.049], "birefringence": 0.031, "reflectance_below_the_gap": 0.115, "electronic_polarisability_Å3_per_formula_unit": 14.6, "static_permittivity_tensor": [[25.9, 0, 0], [0, 19.2, 0], [0, 0, 16.3]], "electronic_permittivity_tensor": [[4.08, 0, 0], [0, 4.07, 0], [0, 0, 4.2]], "born_charges_e": [{"site": "Ba", "mean": 2.86, "tensor": [[2.79, 0, 0], [0, 3.23, 0], [0, 0, 2.56]]}, {"site": "Er", "mean": 3.66, "tensor": [[3.57, 0, 0], [0, 3.55, 0], [0, 0, 3.87]]}, {"site": "Ni", "mean": 1.84, "tensor": [[1.79, 0, 0], [0, 1.55, 0], [0, 0, 2.17]]}, {"site": "O1", "mean": -2.28, "tensor": [[-2.47, 0, 0], [0, -1.72, 0], [0, 0, -2.65]]}, {"site": "O2", "mean": -2.44, "tensor": [[-2.31, 0, 0], [0, -2.54, 0.41], [0, 0.47, -2.45]]}], "infrared_active_frequencies_cm-1": [53, 100, 109, 125, 176, 189, 212, 268, 306, 317, 393, 417, 582, 796], "permittivity_that_each_adds": [2.95, 0.2, 0.79, 2.04, 2.94, 0.03, 0.74, 2.12, 1.31, 2.27, 0.65, 0.2, 0.03, 0.08], "other_optical_frequencies_cm-1": [112, 166, 172, 201, 243, 323, 343, 435, 449, 549], "highest_polar_longitudinal_frequency_cm-1": 827}, "ground_state": {"method": "r²SCAN+U", "program": "our DFT code", "energy_above_hull_meV_per_atom": 12, "magnetic_order_without_4f_moments": "antiferromagnetic"}, "notes_on_the_results": {"notes": ["Perturbation theory here doesn't take r²SCAN with spin, so the electronic permittivity is HSE06's, on the same structure. The field's k-mesh was a little too coarse. So HSE06's response is corrected by half of the change that PBEsol+U shows from that mesh to a converged one, since HSE06's electronic permittivity changed by about that share in our tests. Uncorrected, the mean electronic permittivity is 4.09.", "Of the 16.3 that the ions add to the mean permittivity, 2.95 comes from the vibration at 53 cm⁻¹ (kinetic energy 77% Ba and 19% Er), 2.94 from that at 176 cm⁻¹ (41% Ni, 33% O and 26% Er) and 2.27 from that at 317 cm⁻¹ (76% O and 23% Er). The polar vibrations' mean frequency, weighted by what each adds and taken over inverse squares, is 106 cm⁻¹.", "The lowest optical vibration's kinetic energy is 77% Ba and 19% Er, and the highest one's 82% O and 18% Ni.", "The structure's symmetry forbids piezoelectricity.", "For comparison, the crystal was relaxed again and calculated wholly in PBEsol, with a U of 6.2 eV on Ni. Its volume there is 1.6% smaller. Its gap on the k-mesh is then 2.59 eV. That gives a mean electronic permittivity of 4.69 and a static one of 23.6, with the lowest vibration at 47 cm⁻¹. That relaxation, and any run in PBEsol with phonons or Berry phases, count in this record's times, but not in its values."]}, "run_times": {"this_property": ["Our DFT code, r²SCAN+U finite-difference Γ-point phonons with their ground state (18 atoms, 36 k-points, spin-polarised): 17 min on 16 vCPUs (Intel Xeon).", "Our DFT code, r²SCAN+U single point with Berry-phase polarisation, 16 runs (18 atoms, 4×4×4 k-mesh, spin-polarised): 7 to 40 s each on 16 vCPUs, summing to 6.1 min.", "Our DFT code, HSE06 single point (18 atoms, 16 k-points, spin-polarised): 2.7 min on 16 vCPUs (Intel Xeon).", "Our DFT code, HSE06 DFPT permittivity and Born charges with their ground state (18 atoms, 16 k-points, spin-polarised): 14 min on 16 vCPUs (AMD EPYC).", "Our DFT code, PBEsol+U single point (18 atoms, 36 k-points, spin-polarised): 14 s on 4 vCPUs (AMD EPYC).", "Our DFT code, PBEsol+U single point, 2 runs (18 atoms, 180 k-points, spin-polarised): 22 to 29 s each on 16 vCPUs.", "Our DFT code, PBEsol+U single point with band energies, 4 runs (18 atoms, 180 k-points, spin-polarised): from 19 s (bands at 20 k-points) to 65 s (bands at 89 k-points) on 16 vCPUs, summing to 2.4 min.", "Our DFT code, PBEsol+U DFPT permittivity and Born charges with their ground state, 2 runs (18 atoms, spin-polarised): 29 s (16 k-points) and 5.8 min (4×4×4 k-mesh, 4×4×4 k-mesh for the field's response in a reduced basis) on 16 vCPUs.", "Our DFT code, PBEsol+U relaxation (18 atoms, 36 k-points, spin-polarised, 6 steps): 31 s on 16 vCPUs (AMD EPYC).", "Our DFT code, PBEsol+U DFPT Γ-point phonons, permittivity and Born charges with their ground state (18 atoms, 4×4×4 k-mesh, 4×4×4 k-mesh for the field's response in a reduced basis, spin-polarised): 8.0 min on 16 vCPUs (AMD EPYC).", "Together these used 15 vCPU-hours."]}}